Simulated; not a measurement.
{"formula": "Ag2CoScF7", "space_group": "Imma", "property": "phonon spectrum", "method": {"name": "harmonic phonons by finite displacements in r²SCAN+U", "program": "Our DFT code for the forces and phonopy 4.13 for the interpolation, with our own scripts for the force constants and sums", "known_error": "In our tests of r²SCAN, 11 of 136 crystals with a measured structure had an imaginary mode, and in 7 crystals whose lowest mode was at 20i to 73i cm⁻¹, VASP's lay within 9 cm⁻¹ of it."}, "notes": ["The force constants are from frozen waves at 5 distinct wavevectors, on a superlattice that is at least 14 Å across.", "The LO–TO splitting is from Born charges and ε∞ found by perturbation theory in our DFT code with PBEsol+U, on the crystal as relaxed in PBEsol+U, with a U of 3.32 eV on Co, so the longitudinal modes and the highest frequency are less sure than the rest.", "The optical frequencies at Γ are without the shift of the longitudinal modes.", "The zone's boundary is listed only where a wave doubles the cell.", "The dispersion's lines are in the reciprocal axes of the conventional cell, and run from Γ up to the wave that doubles the primitive cell. A point with * is interpolated, which is least sure for the lowest branches, and can make a real mode imaginary. At ζ = 0 the longitudinal modes have their shift for that direction. A mode with * that lies below the lowest calculated one may be the interpolation's own error.", "A negative frequency is an imaginary one.", "Wavevectors q are in the reciprocal axes of the conventional cell. After ≡ comes the shortest equivalent one.", "The remaining notes are on the crystal's structure and ground state.", "In our tests on five chlorides and bromides, the gap in r²SCAN with a U was up to 1.5 eV too narrow. We have tested no fluoride, whose gap may be several eV too narrow.", "r²SCAN+U can choose the wrong magnetic order, or give one to a crystal that really has none."], "caution": "Some of these results are doubtful; see the notes after them.", "values": {"has_imaginary_modes": true, "most_imaginary_frequency_cm-1": -32, "most_imaginary_at": "q = (0, 0, 1) ≡ (0, 1, 0)", "highest_frequency_cm-1": 591, "optical_frequencies_at_gamma_cm-1": [-25, -15, -14, -9, 38, 52, 56, 57, 59, 62, 65, 85, 92, 94, 98, 101, 107, 125, 125, 137, 141, 141, 142, 142, 148, 153, 157, 169, 178, 181, 190, 191, 194, 194, 195, 203, 217, 231, 253, 263, 266, 272, 277, 283, 317, 330, 353, 354, 366, 377, 390, 394, 408, 411, 416, 465, 475, 488, 492, 512, 525, 535, 553], "highest_longitudinal_frequency_at_gamma_cm-1": 582, "frequencies_at_zone_boundary_cm-1": {"q = (0, 0, 1) ≡ (0, 1, 0)": [-32, -23, 9, 25, 31, 42, 47, 56, 57, 58, 65, 73, 74, 76, 85, 91, 92, 99, 101, 105, 113, 123, 125, 127, 143, 152, 161, 162, 162, 165, 170, 185, 203, 203, 206, 216, 220, 220, 221, 227, 243, 248, 258, 265, 268, 284, 292, 294, 295, 317, 327, 349, 377, 398, 400, 414, 440, 443, 444, 452, 471, 487, 545, 550, 575, 579], "q = (1/2, 0, 1/2)": [-28, -5, 10, 17, 22, 25, 42, 45, 54, 64, 65, 68, 71, 79, 79, 91, 99, 101, 108, 108, 124, 132, 132, 135, 137, 139, 140, 150, 160, 169, 175, 175, 187, 206, 206, 212, 223, 224, 230, 231, 238, 241, 252, 264, 267, 269, 271, 284, 311, 320, 341, 362, 374, 387, 414, 432, 433, 443, 448, 459, 494, 508, 514, 535, 560, 591], "q = (0, 1/2, 1/2)": [-12, 7, 20, 27, 30, 34, 44, 46, 49, 50, 62, 66, 72, 82, 88, 88, 92, 98, 101, 107, 112, 126, 136, 140, 143, 150, 151, 154, 166, 169, 170, 175, 185, 186, 190, 199, 203, 227, 229, 230, 240, 244, 258, 264, 267, 271, 285, 293, 308, 332, 352, 365, 380, 383, 396, 428, 444, 446, 447, 472, 492, 506, 514, 553, 554, 559], "q = (1/2, 1/2, 0)": [-12, -12, 20, 20, 44, 44, 47, 47, 59, 59, 63, 63, 73, 73, 78, 78, 92, 92, 104, 104, 127, 127, 131, 131, 142, 142, 147, 147, 165, 165, 179, 179, 182, 182, 217, 217, 223, 223, 232, 232, 238, 238, 258, 258, 274, 274, 290, 290, 306, 306, 354, 354, 388, 388, 414, 414, 437, 437, 445, 445, 494, 494, 541, 541, 572, 572]}, "dispersion_cm-1": {"(ζ, 0, 0)": {"ζ = 0": [-25, -15, -14, -9, 0, 0, 0, 38, 52, 56, 57, 59, 61, 65, 85, 94, 98, 98, 104, 107, 125, 125, 137, 141, 141, 142, 142, 148, 153, 169, 171, 178, 181, 190, 191, 194, 195, 198, 217, 231, 232, 253, 263, 266, 272, 277, 283, 317, 330, 353, 354, 374, 377, 390, 394, 408, 411, 416, 475, 488, 492, 494, 525, 535, 553, 582], "ζ = 1/2*": [-35, -13, -6, 12, 30, 36, 49, 53, 59, 62, 62, 70, 79, 80, 81, 82, 87, 89, 92, 111, 117, 122, 130, 142, 146, 150, 152, 153, 159, 165, 173, 177, 180, 196, 199, 214, 216, 223, 227, 235, 243, 249, 260, 263, 267, 275, 281, 296, 298, 332, 333, 360, 382, 398, 402, 420, 428, 439, 458, 464, 465, 491, 535, 550, 563, 587], "ζ = 2/3*": [-35, -17, 3, 18, 35, 35, 48, 50, 58, 60, 65, 71, 76, 80, 82, 88, 88, 91, 93, 111, 111, 118, 133, 139, 144, 154, 155, 163, 163, 166, 182, 182, 184, 194, 204, 216, 217, 221, 225, 237, 243, 247, 257, 258, 265, 283, 283, 294, 302, 324, 325, 354, 380, 396, 400, 428, 434, 441, 451, 459, 466, 484, 540, 549, 570, 585], "ζ = 1": [-32, -23, 9, 25, 31, 42, 47, 56, 57, 58, 65, 73, 74, 76, 85, 91, 92, 99, 101, 105, 113, 123, 125, 127, 143, 152, 161, 162, 162, 165, 170, 185, 203, 203, 206, 216, 220, 220, 221, 227, 243, 248, 258, 265, 268, 284, 292, 294, 295, 317, 327, 349, 377, 398, 400, 414, 440, 443, 444, 452, 471, 487, 545, 550, 575, 579]}, "(0, ζ, 0)": {"ζ = 0": [-25, -14, -9, 0, 0, 0, 23, 38, 52, 56, 57, 59, 61, 71, 85, 92, 94, 99, 101, 107, 125, 125, 137, 141, 142, 142, 148, 153, 157, 162, 178, 181, 182, 190, 191, 194, 194, 195, 203, 219, 231, 263, 266, 272, 277, 283, 290, 317, 330, 353, 354, 366, 377, 390, 394, 411, 411, 416, 465, 488, 492, 512, 525, 535, 553, 560], "ζ = 1/2*": [-12, -5, 25, 26, 27, 39, 45, 51, 54, 55, 58, 61, 66, 70, 86, 89, 94, 100, 105, 107, 110, 126, 127, 134, 142, 146, 153, 154, 158, 170, 176, 178, 183, 196, 196, 200, 208, 211, 221, 232, 238, 251, 257, 260, 275, 280, 294, 314, 317, 339, 342, 347, 382, 387, 401, 405, 428, 432, 465, 467, 471, 501, 540, 548, 562, 569], "ζ = 1": [-32, -23, 9, 25, 31, 42, 47, 56, 57, 58, 65, 73, 74, 76, 85, 91, 92, 99, 101, 105, 113, 123, 125, 127, 143, 152, 161, 162, 162, 165, 170, 185, 203, 203, 206, 216, 220, 220, 221, 227, 243, 248, 258, 265, 268, 284, 292, 294, 295, 317, 327, 349, 377, 398, 400, 414, 440, 443, 444, 452, 471, 487, 545, 550, 575, 579]}, "(0, 0, ζ)": {"ζ = 0": [-25, -15, -9, 0, 0, 0, 13, 50, 52, 56, 57, 59, 62, 65, 85, 92, 98, 101, 103, 107, 125, 125, 137, 141, 142, 142, 148, 148, 157, 158, 169, 178, 181, 190, 191, 194, 195, 203, 204, 217, 232, 253, 265, 266, 272, 277, 283, 317, 330, 354, 366, 367, 377, 390, 394, 408, 416, 465, 469, 475, 492, 512, 525, 529, 535, 553], "ζ = 1/2*": [-18, 9, 14, 19, 26, 38, 39, 40, 52, 57, 57, 69, 75, 81, 89, 90, 97, 99, 100, 103, 112, 127, 138, 139, 141, 142, 146, 158, 169, 170, 172, 176, 182, 187, 202, 205, 205, 225, 226, 227, 235, 239, 253, 256, 258, 267, 290, 304, 326, 330, 352, 353, 374, 392, 402, 418, 428, 458, 464, 474, 483, 493, 534, 536, 558, 561], "ζ = 1": [-32, -23, 9, 25, 31, 42, 47, 56, 57, 58, 65, 73, 74, 76, 85, 91, 92, 99, 101, 105, 113, 123, 125, 127, 143, 152, 161, 162, 162, 165, 170, 185, 203, 203, 206, 216, 220, 220, 221, 227, 243, 248, 258, 265, 268, 284, 292, 294, 295, 317, 327, 349, 377, 398, 400, 414, 440, 443, 444, 452, 471, 487, 545, 550, 575, 579]}}, "density_of_states": {"bin_width_cm-1": 40, "percent_of_modes": [6, 12, 10, 11, 10, 9, 8, 4, 4, 4, 5, 5, 3, 4, 2], "percent_imaginary": 2.8}, "mean_frequency_cm-1": null, "zero_point_energy_meV_per_atom": null, "vibrational_entropy_J_per_K_mol_atoms": null, "isochoric_heat_capacity_J_per_K_mol_atoms": null}, "structure": {"cell": {"a": 7.486, "b": 10.544, "c": 7.804}, "sites": [["Ag", "4a", 0, 0, 0], ["Ag", "4c", 0.25, 0.25, 0.25], ["Co", "4d", 0.25, 0.25, 0.75], ["Sc", "4b", 0, 0, 0.5], ["F", "4e", 0, 0.25, 0.8369], ["F", "8h", 0, 0.0941, 0.271], ["F", "16j", 0.1982, 0.1186, 0.5646]], "relaxed_in": "r²SCAN+U (U = 2.3 eV on Co)", "starting_structure": "a calculated one from the Materials Cloud three-dimensional crystals database, as copied in the data set Massive Atomic Diversity"}, "ground_state": {"method": "r²SCAN+U", "program": "our DFT code", "energy_above_hull_meV_per_atom": 19, "magnetic_order": "antiferromagnetic"}, "notes_on_the_results": {"notes": ["There are imaginary modes at 5 of the 5 wavevectors that were calculated. The lowest calculated mode is 32i cm⁻¹ at the zone-boundary point q = (0, 0, 1) ≡ (0, 1, 0). It has 62% of its kinetic energy on Ag and 34% on F, and moves the atoms mostly along b. So the crystal would distort at 0 K, unless zero-point motion prevents it. Heat can make such a structure stable, which harmonic phonons can't show.", "The sums over the modes don't count as values, since they need every mode to be real. With every imaginary mode, which is 2.8% of all, taken as a real one of the same size, the sums over the zone give a mean frequency of 222 cm⁻¹, a zero-point energy of 41.4 meV per atom, and at 298 K an entropy of 33.5 and a heat capacity of 22.0 J/(K·mol of atoms).", "The forces are those of its calculated antiferromagnetic order at 0 K."]}, "run_times": {"this_property": ["Our DFT code, r²SCAN+U single point, 93 runs (spin-polarised): from 29 s (22 atoms, 128 k-points) to 9.1 min (44 atoms, 64 k-points) on 16 vCPUs (AMD EPYC), summing to 7.2 h.", "Our DFT code, PBEsol+U single point, 4 runs (22 atoms, spin-polarised): from 11 s (16 k-points, light settings) to 23 s (3×3×3 k-mesh) on 4 vCPUs (AMD EPYC), summing to 62 s.", "Our DFT code, PBEsol+U search for the lowest filling of the orbitals, 2 runs (22 atoms, 2×2×2 k-mesh, spin-polarised, light settings): 19 s to 1.7 min each on 4 vCPUs (AMD EPYC).", "Our DFT code, PBEsol+U relaxation, 2 runs (22 atoms, spin-polarised): 17 s (3×3×3 k-mesh, 7 steps) and 21 s (5×5×5 k-mesh, 2 steps) on 16 vCPUs (AMD EPYC).", "Our DFT code, PBEsol+U single point with band energies, 2 runs (22 atoms, 5×5×5 k-mesh, spin-polarised): 17 s (bands at 15 k-points) and 38 s (bands at 78 k-points) on 16 vCPUs (AMD EPYC).", "Our DFT code, PBEsol+U DFPT permittivity and Born charges with their ground state (22 atoms, 48 k-points, 96-point k-mesh for the field's response in a reduced basis, spin-polarised): 7.3 min on 16 vCPUs (AMD EPYC).", "phonopy, phonon spectrum and thermal properties from given force constants (22 atoms): 7 s on 4 vCPUs (AMD EPYC).", "phonopy, phonon density of states from given force constants (22 atoms): 4 s on 4 vCPUs (AMD EPYC).", "phonopy, phonon dispersion from given force constants (22 atoms): 2 s on 4 vCPUs (AMD EPYC).", "Together these used 118 vCPU-hours."]}}